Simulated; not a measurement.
{"formula": "Ba2NpNbO6", "space_group": "C2/m", "property": "orbital make-up of the electronic states", "method": {"name": "r²SCAN+U (U = 1 eV on Np), with Löwdin's projections of the states", "program": "dft", "known_error": "We haven't tested it with a U on an f shell, and without a U another choice of orbitals often changes a share by 10 to 60% of itself, and typically moves a centre by 0.1 eV, or by 0.3 for an early metal's d and 0.7 for a metal's p."}, "notes": ["The DFT code projects the states on free atoms' orbitals, made orthogonal by Löwdin's method, and our own script averages over energy, so counts and shares are approximate.", "A shell's centre is the mean energy of the middle 80% of its filled states, over all its element's atoms, and its marks are the means around their 10% and 90% points. Its count includes its share of the bonds, so a formally empty shell has one too.", "What a shell has below the lowest energy that is counted, as in the 2s bands of N, O and F, is left out, so its count can be short.", "Energies are from the valence-band top, and states are counted down to −12 eV, or −17 for Ba 5p. A shell may have gaps between its marks, so its centre is a mean and needn't be a level. Weight in a distant band can pull a mark far out, and the centre too.", "The U lowers the filled states of the shell that it acts on and raises the empty ones, so these figures depend on its size.", "In reality the 5f states of Np are much changed by spin–orbit coupling and by correlation, which are left out, so their figures are only a rough guide.", "The shares of the highest filled and the lowest empty state are means over any states that are degenerate with them. Those within 0.3 eV can differ, since a flatter band nearby can outweigh that state.", "The rest of the states lies in shells that aren't named, such as most elements' outer s, or in no orbital, as between the atoms. Most metals' empty p shells aren't projected on, so their neighbours' counts and shares take in part of that weight.", "The empty d shell of Ba is projected on for the shares, and not for the counts.", "The d shells of Ba and Np are wide enough to take in part of the neighbours' states, so their weight in the filled states can be too high.", "These states are calculated without spin–orbit coupling, which would split Ba 5p.", "The remaining notes are on the crystal's structure and ground state.", "The ground state's moments on neptunium are the spins alone, without the orbital moments that spin–orbit coupling brings. The real moments on neptunium, and their order, may be quite different, or they may vanish.", "With spin–orbit coupling a gap in r²SCAN+U is usually too narrow, so it needn't be nearer the real one than the gap without.", "r²SCAN+U can choose the wrong magnetic order, or give one to a crystal that really has none."], "caution": "The crystal's structure or ground state is in some doubt; see the notes after the results.", "values": {"filled_shells": {"Ba 5p": {"electrons_per_atom": 5.9, "centre_eV": -13.68, "lower_mark_eV": -13.9, "upper_mark_eV": -13.0}, "Np 6d": {"electrons_per_atom": 1.3, "centre_eV": -5.14, "lower_mark_eV": -6.6, "upper_mark_eV": -3.9}, "Np 5f": {"electrons_per_atom": 4.2, "centre_eV": -0.52, "lower_mark_eV": -3.5, "upper_mark_eV": 0.0}, "Nb 4d": {"electrons_per_atom": 2.6, "centre_eV": -6.0, "lower_mark_eV": -6.7, "upper_mark_eV": -4.1}, "O 2p": {"electrons_per_atom": 4.9, "centre_eV": -4.58, "lower_mark_eV": -6.2, "upper_mark_eV": -3.4}}, "shares_within_0.3_eV_of_the_valence_band_top_percent": {"Np 5f": 87, "O 2p": 7, "Nb 4d": 3, "Ba 5d": 1, "the rest": 1}, "shares_within_0.3_eV_of_the_conduction_band_bottom_percent": {"Nb 4d": 61, "Np 6d": 19, "O 2p": 8, "Ba 5d": 8, "Np 5f": 2, "the rest": 2}, "shares_of_the_highest_filled_state_percent": {"Np 5f": 87, "O 2p": 9, "Nb 4d": 1, "Ba 5d": 1, "the rest": 1}, "shares_of_the_lowest_empty_state_percent": {"Nb 4d": 66, "Np 6d": 22, "Ba 5d": 8, "O 2p": 3, "the rest": 2}}, "structure": {"cell": {"a": 10.468, "b": 6.036, "c": 6.12, "beta": 124.91}, "sites": [["Ba", "4i", 0.2469, 0, 0.7389], ["Np", "2a", 0, 0, 0], ["Nb", "2d", 0, 0.5, 0.5], ["O", "4i", 0.2702, 0, 0.2083], ["O", "8j", 0.0356, 0.2656, 0.3075]], "relaxed_in": "r²SCAN+U (U = 1 eV on Np)", "starting_structure": "a calculated one, made by putting other elements into a structure from the Materials Project or the Crystallography Open Database and relaxing it with the learned potential PET-OMat"}, "ground_state": {"method": "r²SCAN+U", "program": "dft", "energy_above_hull_meV_per_atom": 25, "magnetic_order": "antiferromagnetic"}, "notes_on_the_results": {"notes": ["The highest energy at which Ba 5p holds most of the states is −13.50 eV, and the next band begins 6.60 eV above that.", "The remaining notes are on the crystal's structure and ground state.", "The electrons with a U may settle in several states, and this is the lowest that a search found in this cell."]}, "run_times": {"this_property": ["r²SCAN+U single point with density of states, 2 runs (20 atoms, 108 k-points, 726-point k-mesh for the density of states, spin-polarised): 2.5 to 3.3 min each on 16 vCPUs (Intel Xeon).", "Of these, the runs added for the analysis of the shells (methods run: r²SCAN+U) used 52 vCPU-minutes.", "Of these, the runs added for the analysis of the band edges (methods run: r²SCAN+U) used 40 vCPU-minutes.", "A calculation may also rest on runs that weren't added for it."]}}